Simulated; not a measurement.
{"formula": "CaB3O3(OH)5·H2O", "space_group": "P-1", "property": "relaxed structure and formation energy", "method": {"name": "r²SCAN+rVV10", "program": "dft", "known_error": "On molecular and organic crystals with hydrogen in our tests, none with a Hubbard U, it put 14 formation energies 0.1 eV per atom below their measured enthalpies, and made volumes 5% too small, on average. Its competing phases and elements may have used one too. Put on one zero, their energies agreed within 0.13 meV per atom in nine of ten, but about one magnetic run in fifty ended in another state."}, "notes": ["A learned potential took the relaxation's first steps, and DFT finished it. No distortion of lower symmetry was looked for, except any that an order of spins or orbitals brings, so the crystal may be unstable against one.", "The hull is built from a list of measured and predicted phases of these elements, in the same method. Most of those were relaxed by a learned potential and then loosely by DFT, which in a few left the potential's cell as it was.", "The formation energy leaves out zero-point energy, which matters with so much hydrogen.", "A label such as H1 counts that element's sites, in the structure's order.", "The formation energy is relative to fcc Ca, H₂ molecules, α-rhombohedral B and O₂ molecules.", "Our list of phases has no other structure of this formula, so none was compared.", "The gap in r²SCAN+rVV10 is typically 20 to 30% too narrow, by our tests."], "values": {"formation_energy_eV_per_atom": -1.95, "energy_above_hull_meV_per_atom": 2, "cohesive_energy_eV_per_atom": 5.11, "band_gap_eV": 6.21, "gap_is_direct": true, "least_direct_gap_eV": 6.21, "density_g_per_cm3": 2.22, "volume_Å3_per_atom": 8.36, "magnetic_order": "none", "dimensions_of_bonding": 1, "is_polar": false, "nearest_neighbours_Å": {"H–O": 0.97, "B–O": 1.36, "Ca–O": 2.37}, "neighbours": {"Ca": "8 O at 2.37 to 2.51 Å", "H1": "1 O at 0.97 Å, facing 1 O at 2.17 Å (O–H···O 124°)", "H2": "1 O at 0.99 Å, facing 1 O at 1.65 Å (O–H···O 171°)", "H3, H4, H5, H6 and H7": "1 O at 0.98 to 0.99 Å, facing 1 O at 1.75 to 1.84 Å (O–H···O 157 to 176°)", "B1 and B2": "4 O at 1.45 to 1.49 Å", "B3": "3 O (1 at 1.36, 1 at 1.37 and 1 at 1.38 Å)", "O1 and O4": "1 H at 0.97 to 0.98 Å, 1 B at 1.45 to 1.48 Å and 1 Ca at 2.37 to 2.41 Å", "O2": "2 B at 1.45 and 1.48 Å (126° apart) and 2 Ca at 2.42 and 2.48 Å", "O3 and O7": "1 H at 0.98 Å and 1 B at 1.38 to 1.46 Å", "O5": "2 H at 0.99 Å (107° apart) and 1 Ca at 2.40 Å", "O6": "2 B at 1.36 and 1.47 Å (121° apart)", "O8": "1 H at 0.98 Å, 1 B at 1.48 Å and 2 Ca at 2.42 and 2.51 Å", "O9": "2 B at 1.37 and 1.49 Å (122° apart) and 1 Ca at 2.43 Å"}, "shortest_distances_of_other_pairs_Å": {"Ca–Ca": 3.72}, "lowest_mixture_of_other_formulas": [{"formula": "CaB3O4(OH)3·H2O", "space_group": "P2_1", "share_of_atoms": 0.637, "formation_energy_eV_per_atom": -2.107, "structure_is_from": "the Materials Project"}, {"formula": "CaB2O(OH)6·2H2O", "space_group": "P-1", "share_of_atoms": 0.275, "formation_energy_eV_per_atom": -1.692, "structure_is_from": "the Materials Project"}, {"formula": "H3BO3", "space_group": "P3_2", "share_of_atoms": 0.087, "formation_energy_eV_per_atom": -1.633, "structure_is_from": "the Materials Project"}], "energy_above_that_mixture_meV_per_atom": 2}, "measured": ["Measured at an unlisted temperature: a = 6.475 Å, b = 6.632 Å, c = 8.337 Å, α = 86.76°, β = 89.19° and γ = 78.03° (Burns and Hawthorne, The Canadian Mineralogist 31, 305, 1993; COD 9004263). The relaxed volume is 4.4% smaller. In the measured cell, the relaxed fractional coordinates put every atom but H within 0.08 Å of its measured place, and every H within 0.17 Å. A measured place of H is often rough, above all where it was found with X-rays, which hardly see H and put it too near the atom that it is bonded to.", "Measured: density 2.12 g/cm³ (meyerhofferite, measured specific gravity).", "Measured: density 2.12 g/cm³ (meyerhofferite, specific gravity of mineral).", "Measured: density 2.125 g/cm³ (meyerhofferite, X-ray density from cell).", "Measured: volume 8.74 Å³/atom (diffraction)."], "structure": {"cell": {"a": 6.416, "b": 6.546, "c": 8.17, "alpha": 86.74, "beta": 89.57, "gamma": 77.45}, "sites": [["Ca", "2i", 0.2446, 0.4907, 0.1237], ["H", "2i", 0.0538, 0.8734, 0.2854], ["H", "2i", 0.0603, 0.3345, 0.4013], ["H", "2i", 0.1516, 0.0404, 0.0849], ["H", "2i", 0.2242, 0.4552, 0.4748], ["H", "2i", 0.2699, 0.7593, 0.5604], ["H", "2i", 0.3344, 0.0795, 0.4001], ["H", "2i", 0.3574, 0.8214, 0.8442], ["B", "2i", 0.1684, 0.208, 0.8676], ["B", "2i", 0.3011, 0.5408, 0.7622], ["B", "2i", 0.4909, 0.1787, 0.6983], ["O", "2i", 0.0415, 0.8374, 0.1734], ["O", "2i", 0.1487, 0.437, 0.8453], ["O", "2i", 0.198, 0.6584, 0.6161], ["O", "2i", 0.2088, 0.1591, 0.0416], ["O", "2i", 0.2114, 0.3488, 0.3971], ["O", "2i", 0.3331, 0.0897, 0.7621], ["O", "2i", 0.3442, 0.929, 0.393], ["O", "2i", 0.3794, 0.6728, 0.8794], ["O", "2i", 0.4949, 0.3841, 0.7174]], "relaxed_in": "r²SCAN+rVV10", "before_relaxation": {"source": "a measured one from the Crystallography Open Database", "space_group": "P-1", "cell": {"a": 6.475, "b": 6.632, "c": 8.337, "alpha": 86.76, "beta": 89.19, "gamma": 78.03}, "sites": [["Ca", "2i", 0.2444, 0.4893, 0.124], ["H", "2i", 0.049, 0.873, 0.279], ["H", "2i", 0.066, 0.336, 0.396], ["H", "2i", 0.148, 0.047, 0.071], ["H", "2i", 0.227, 0.448, 0.468], ["H", "2i", 0.267, 0.753, 0.565], ["H", "2i", 0.358, 0.063, 0.401], ["H", "2i", 0.358, 0.813, 0.852], ["B", "2i", 0.1654, 0.2121, 0.8677], ["B", "2i", 0.3008, 0.5393, 0.7652], ["B", "2i", 0.4855, 0.1832, 0.7026], ["O", "2i", 0.0436, 0.8315, 0.1711], ["O", "2i", 0.1481, 0.4383, 0.8481], ["O", "2i", 0.2011, 0.654, 0.6223], ["O", "2i", 0.2059, 0.1637, 0.0383], ["O", "2i", 0.2112, 0.3479, 0.3929], ["O", "2i", 0.3274, 0.0958, 0.7642], ["O", "2i", 0.3517, 0.9224, 0.3874], ["O", "2i", 0.3814, 0.6694, 0.8799], ["O", "2i", 0.4925, 0.385, 0.7224]]}}, "notes_on_the_results": {"notes": ["Through its 8 O, Ca shares edges with 2 Ca and 4 B, and corners with 2 B. Through its 4 O, B1 shares edges with 2 Ca, and corners with 2 B (B–O–B 121 to 126°). Through its 4 O, B2 shares edges with 2 Ca, and corners with 1 Ca and 2 B (B–O–B 122 to 126°). Through its 3 O, B3 shares corners with 1 Ca and 2 B (B–O–B 121 to 122°).", "The strongest bonds, judged by their lengths, form chains, and the shortest contact between those is H–O at 1.75 Å. Between atoms other than H it is O–O at 2.70 Å.", "The relaxed crystal is itself among the listed phases, one from the Materials Project, and the Materials Project or the COD lists a sample in its space group.", "No moments survive from a start with parallel spins.", "The band gap is direct, at Γ."]}, "run_times": {"relaxation_and_ground_state": ["The learned potential PET-MAD, first guess at the structure, which DFT may not use (40 atoms): 24 s on 4 vCPUs (AMD EPYC).", "r²SCAN+rVV10 single point (40 atoms, 32 k-points, spin-polarised): 10 s on 16 vCPUs (AMD EPYC).", "r²SCAN+rVV10 relaxation, 2 runs (40 atoms): 18 s (32 k-points, 9 steps) and 23 s (140 k-points, 2 steps) on 16 vCPUs (AMD EPYC).", "r²SCAN+rVV10 single point with band energies, 2 runs (40 atoms, 32 k-points): 10 s (bands at 22 k-points) and 20 s (bands at 112 k-points) on 16 vCPUs (AMD EPYC).", "Together these used 23 vCPU-minutes."]}}